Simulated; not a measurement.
{"formula": "Ba5Ge2N6", "space_group": "C2/c", "property": "orbital make-up of the electronic states", "method": {"name": "r²SCAN, with Löwdin's projections of the states", "program": "our DFT code", "known_error": "In our tests on 61 crystals, our DFT code and VASP agreed within 0.05 eV on a centre and 1 point on a share nine times in ten, but another choice of orbitals often changes a share by 10 to 60% of itself, and typically moves a centre by 0.1 eV, or by 0.3 for an early metal's d and 0.7 for a metal's p."}, "notes": ["Our DFT code projects the states on free atoms' orbitals, made orthogonal by Löwdin's method, and our own script averages over energy, so counts and shares are approximate.", "A shell's centre is the mean energy of the middle 80% of its filled states, over all its element's atoms, and its marks are the means around their 10% and 90% points. Its count includes its share of the bonds, so a formally empty shell has one too.", "What a shell has below the lowest energy that is counted, as in the 2s bands of N, O and F, is left out, so its count can be short.", "Energies are from the valence-band top, and states are counted down to −12 eV, or −17 for Ba 5p and Ge 4s. A shell may have gaps between its marks, so its centre is a mean and needn't be a level. Weight in a distant band can pull a mark far out, and the centre too.", "The shares of the highest filled and the lowest empty state are means over any states that are degenerate with them. Those within 0.3 eV can differ, since a flatter band nearby can outweigh that state.", "The empty d shell of Ba is projected on for the shares, and not for the counts.", "The d shell of Ba is wide enough to take in part of the neighbours' states, so its weight in the filled states can be too high.", "These states are calculated without spin–orbit coupling, which would split Ba 5p.", "The remaining notes are on the crystal's structure and ground state.", "The gap in r²SCAN is typically 20 to 30% too narrow, by our tests."], "caution": "Some of these results are doubtful; see the notes after them.", "values": {"filled_shells": {"Ba 5p": {"electrons_per_atom": 5.9, "centre_eV": -12.17, "lower_mark_eV": -13.6, "upper_mark_eV": -11.1}, "Ge 4s": {"electrons_per_atom": 1.0, "centre_eV": -9.75, "lower_mark_eV": -15.9, "upper_mark_eV": -5.1}, "Ge 4p": {"electrons_per_atom": 1.4, "centre_eV": -3.24, "lower_mark_eV": -8.4, "upper_mark_eV": -1.9}, "N 2p": {"electrons_per_atom": 4.5, "centre_eV": -1.37, "lower_mark_eV": -4.2, "upper_mark_eV": -0.2}}, "shares_within_0.3_eV_of_the_valence_band_top_percent": {"N 2p": 84, "Ba 5d": 9, "the rest": 6}, "shares_within_0.3_eV_of_the_conduction_band_bottom_percent": {"Ba 5d": 43, "N 2p": 7, "Ge 4s": 1, "the rest": 49}, "shares_of_the_highest_filled_state_percent": {"N 2p": 86, "Ba 5d": 9, "the rest": 5}, "shares_of_the_lowest_empty_state_percent": {"Ba 5d": 38, "N 2p": 2, "Ge 4s": 2, "the rest": 58}}, "structure": {"cell": {"a": 10.649, "b": 7.02, "c": 14.287, "beta": 99.68}, "sites": [["Ba", "4e", 0, 0.1121, 0.25], ["Ba", "8f", 0.0532, 0.231, 0.993], ["Ba", "8f", 0.1561, 0.4275, 0.7117], ["Ge", "8f", 0.2248, 0.3672, 0.4248], ["N", "8f", 0.063, 0.4536, 0.3753], ["N", "8f", 0.1494, 0.0616, 0.6469], ["N", "8f", 0.214, 0.0881, 0.4426]], "relaxed_in": "r²SCAN", "starting_structure": "a calculated one from the Materials Project"}, "ground_state": {"method": "r²SCAN", "program": "our DFT code", "energy_above_hull_meV_per_atom": 7, "magnetic_order": "none"}, "notes_on_the_results": {"notes": ["The highest energy at which Ba 5p holds most of the states is −10.76 eV, and the next band begins 4.40 eV above that.", "The rest of the states lies in shells that aren't named, such as most elements' outer s, or in no orbital, as between the atoms. At the conduction-band bottom it is so large that the named shells are a poor description. Most metals' empty p shells aren't projected on, so their neighbours' counts and shares take in part of that weight."]}, "run_times": {"this_property": ["Our DFT code, r²SCAN single point with density of states, 2 runs (26 atoms, 75 k-points, 400-point k-mesh for the density of states): 81 to 86 s each on 16 vCPUs (AMD EPYC).", "Of these, the runs added for the analysis of the shells (methods run: r²SCAN) used 22 vCPU-minutes.", "Of these, the runs added for the analysis of the band edges (methods run: r²SCAN) used 23 vCPU-minutes.", "A calculation may also rest on runs that weren't added for it."]}}